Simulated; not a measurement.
{"formula": "V4AsPN2", "space_group": "P-6m2", "property": "magnetocrystalline anisotropy and orbital moments", "method": {"name": "r²SCAN with spin–orbit coupling, in the projected form, by second variation, summed by tetrahedra", "program": "dft", "known_error": "On 20 ferromagnetic metals in our tests, given their measured structures and orders, it had the measured easy direction for 16 and the anisotropy constant within a factor of two for 10, but another order can reverse its sign. r²SCAN has no unique form for spins that can tilt. On 60 random magnets with small cells, in the DFT code but with smearing, older PAW data and coarser k-meshes, the spin–orbit part in its multicollinear form, which we trust less, differed from the projected form's by a median of 21%, and had the other sign for 6. In the projected form, second variation came within 10% of self-consistent runs for 56 of the 58 of those that had both."}, "notes": ["In the calculated order, spins are opposed in all of the V1–V2 pairs at 2.71 Å and in none of the V1–V1 pairs at 3.10 Å. An element's sites are numbered as they come in the structure. The real crystal's pattern can be another.", "The anisotropy is for 0 K, and includes the dipolar energy. We haven't tested the orbital moments against measurements.", "The remaining notes are on the crystal's structure and ground state.", "r²SCAN can give a metal moments that are too large, or that the real one lacks, and can choose the wrong order."], "values": {"anisotropy_constant_MJ_per_m3": -0.23, "anisotropy_energy_meV_per_magnetic_atom": -0.033, "easy_plane_at_right_angles_to": "c", "direction_is_clear_of_the_k_point_error": true, "orbital_moments_μB": {"spins along c": {"V1": -0.01, "V2": -0.013, "As": 0.004}, "spins along a": {"V1": -0.01, "V2": -0.011, "As": 0.002}}}, "structure": {"cell": {"a": 3.1, "c": 11.085}, "sites": [["V", "2g", 0, 0, 0.353], ["V", "2h", "1/3", "2/3", 0.1699], ["As", "1a", 0, 0, 0], ["P", "1d", "1/3", "2/3", 0.5], ["N", "2i", "2/3", "1/3", 0.2549]], "relaxed_in": "r²SCAN", "starting_structure": "a calculated one from the Open Quantum Materials Database"}, "ground_state": {"method": "r²SCAN", "program": "dft", "energy_above_hull_meV_per_atom": 141, "magnetic_order": "antiferromagnetic"}, "notes_on_the_results": {"notes": ["Spin–orbit coupling is added to the collinear state by second variation. In r²SCAN the spin moments within atomic spheres are V1 ±0.62, V2 ±1.09, As ±0.14 μB.", "The spins lie in the plane at right angles to c. Along c they cost 0.0334 meV per magnetic atom more, so K = −0.232 MJ/m³, to within about 0.054 from the k-points and how they are summed.", "In meV per magnetic atom, the energy along a less that along c is made of −0.0322 from spin–orbit coupling in second variation with smearing, +0.0155 from removing the smearing and −0.0167 from the dipolar fields between the atoms (without a sample's shape). Half the change in each element's spin–orbit energy is V +0.0013, As −0.0342, P +0.0011, N +0.0000. That splits what two elements cause together equally between them, and would add up to the first part if second order were exact.", "Orbital moments are means over a site's atoms, projected on orthogonalised (Löwdin) atomic orbitals, in second variation, and positive where parallel to the atom's spin.", "The dipolar part is summed over the spin density of the run without spin–orbit coupling. It leaves out each atom's field on itself, taking an atom to be all the points that lie nearest to it. With touching spheres as the atoms, it would be −0.0157 meV per magnetic atom, in place of −0.0167.", "In its projected form, r²SCAN sees the spin density only along the direction that is being tested, so a tilt of the spins away from that direction has no exchange field.", "The finest k-mesh has 7,776 points. The directions' energies are summed on it by tetrahedra, which have no smearing but converge more slowly with the k-mesh. The density, the spin and orbital moments and the elements' shares have a Gaussian smearing of 0.1 eV. The PAW data and the cutoff, of 561 eV, are the defaults of the DFT code."]}, "run_times": {"this_property": ["r²SCAN single point (16 atoms, 288 k-points, spin-polarised): 26 s on 4 vCPUs (Intel Xeon).", "NumPy and SciPy, dipolar sum over the spin density: 6 s on 4 vCPUs (Intel Xeon).", "r²SCAN single point with force-theorem magnetic anisotropy, continued from the converged state, 3 runs (16 atoms, 288 k-points, spin-polarised): from 94 s to 12 min (7,776-point k-mesh for the non-self-consistent bands) on 4 vCPUs (Intel Xeon), summing to 19 min.", "Together these used 77 vCPU-minutes."]}}